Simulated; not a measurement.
{"fragment": "BH2", "formula": "BH2", "face": "Ir(111)", "about": "Part of a network of reactions for the thermal atomic layer deposition of Ir on itself. The slab was cut from the crystal at rev-vdW-DF2's lattice (a = 3.859 Å), and is 11.1 Å thick, with its lowest 67% of atoms held. In rev-vdW-DF2's tests of this slab with Cl, CO and an adatom, a finer k-mesh than the energies' moved an energy of adsorption by up to 0.02 eV (1.0%), a wider cell (where the site was the same) by 0.05 eV (2.3%), and more held layers by 0.06 eV (2.9%), where the percentages are of those energies' mean size.", "method": "Plane-wave PAW DFT. rev-vdW-DF2 made the structures and vibrations, from starts that learned potentials proposed, and r²SCAN+rVV10, optB88-vdW and RPBE are single points on those structures. optB88-vdW is close kin to rev-vdW-DF2, so their agreement shows little, and RPBE has no dispersion, so it binds large fragments too weakly. A star marks what is adsorbed. Each fragment is alone in its cell on a clean face, where a film that grows is crowded and rough. Energies are electronic, with no zero-point energy unless they say so. The slab is Ir96, with its lowest 64 atoms held, in a cell of 1.03 nm² by 25 Å, with a dipole correction. Its k-mesh is 2×2 shifted for structures and 3×3 shifted for energies, which are extrapolated from a Gaussian smearing of 0.2 eV. Each energy had a search for lower electronic states. rev-vdW-DF2's also tested for a magnet, and the other methods have spin only where it found one. Free molecules and solids were relaxed in rev-vdW-DF2 too, in cells and meshes of their own, and each method has one cutoff for them and the slab. Atoms count as bonded within 1.22 times the sum of their covalent radii plus 0.1 Å, and hollows of different stacking aren't told apart. Wavenumbers are with the slab held still, so by the reduced mass the stretch of a bond to one of its atoms is too low, by up to about half where that atom is much the lighter.", "search": "The learned potential PET-MAD relaxed 32 starts, which were made by docking it at random sites. It then tried 16 changes to the lowest. Another learned potential relaxed 48 more starts. DFT relaxed 2 of the proposed structures.", "known_errors": ["Against 9 binding energies of H, O and small molecules on Ru, Rh and Ir, derived from measurements, the mean absolute error was 0.33 eV (29% of the mean size) in rev-vdW-DF2, 0.49 (43%) in r²SCAN+rVV10, 0.33 (29%) in optB88-vdW and 0.29 (25%) in RPBE. In rev-vdW-DF2, all of them were too strong. RPBE's error is mostly that of NH₃ and two alkanes, which it binds too weakly or not at all. In rev-vdW-DF2, 7 differences between them of over 0.2 eV (0.61 on average) were 25% off, and 100% had the right sign. So rev-vdW-DF2 missed our pass mark (0.2 eV and 25%, with differences under 50% off and 85% right in sign). Trends between faces are barely tested. No measured case had a halogen, a precursor or a large ligand, or was on Mo or a compound.", "A random 75 early fragments were searched again, about three times as hard and from another seed. In rev-vdW-DF2 that found a state over 0.1 eV lower (3% of a mean formation energy) in 6 of them, by at most 0.8 eV. The larger ones among them had had about 50 to 65 starts on PET-MAD, where later ones have 112."], "first_starts_that_became_something_else_on_PET-MAD": {"BH* + H*": 27}, "formation_energy_eV": {"reaction": "BH3(g) → BH2* + 0.5 H2(g)", "rev-vdW-DF2": -2.28, "r²SCAN+rVV10": -2.62, "optB88-vdW": -2.03, "RPBE": -1.75, "range": "0.87 eV, 40% of their mean size (0.59 eV without RPBE)", "signs": "agree"}, "in_rev-vdW-DF2": {"bonded": "B to 3 Ir; H to 1 Ir (×2)", "bonds_to_the_slab_Å": {"B1–Ir(s)": [2.05, 2.08, 2.09], "H2–Ir(s)": [1.8], "H3–Ir(s)": [1.8]}, "own_bonds_Å": {"B1–H2": 1.36, "B1–H3": 1.36}, "bader_charge_e": 0.16, "bader_charges_e": {"B1": 0.74, "H2": -0.29, "H3": -0.29}, "work_function_eV": {"clean": 5.75, "with_it": 5.5}, "d_band_centre_of_the_bonded_atoms_when_clean_eV": -2.13, "largest_move_of_a_slab_atom_Å": 0.12, "wavenumbers_cm-1": "428 434 524 532 616 643 998 1721 1748", "poses_and_their_eV_above_it_on_the_structures_mesh": [["B to 3 Ir; H to 1 Ir (×2)", 0.0], ["B to 3 Ir; H to 1 Ir (×2)", 0.15]], "structure_Å": "B1 0.00 0.00 1.33; H2 1.08 -0.65 1.83; H3 -0.03 1.27 1.83; Ir(s) -1.42 -0.80 0.09; Ir(s) 1.46 -0.81 0.08; Ir(s) 0.01 1.67 0.07"}, "run_times": ["a search for a fragment's poses with the learned potential PET-MAD (99 atoms): 108 s on 16 vCPUs (AMD EPYC).", "relaxations with a learned potential, and not DFT (99 atoms): 3 s on one shared H100.", "rev-vdW-DF2 relaxation of a slab, 3 runs (96 to 99 atoms): 58 to 167 s each on 16 vCPUs (AMD EPYC).", "rev-vdW-DF2 single point on a slab, with a search for lower electronic states, 3 runs (96 to 99 atoms): 31 to 741 s each on 16 vCPUs (AMD EPYC).", "r²SCAN+rVV10 single point on a slab, with a search for lower electronic states, 2 runs (96 to 99 atoms): 200 to 299 s each on 16 vCPUs (AMD EPYC).", "optB88-vdW single point on a slab, with a search for lower electronic states, 2 runs (96 to 99 atoms): 49 to 58 s each on 16 vCPUs (AMD EPYC).", "RPBE single point on a slab, with a search for lower electronic states, 2 runs (96 to 99 atoms): 59 to 94 s each on 16 vCPUs (AMD EPYC).", "rev-vdW-DF2 force constants of an adsorbate by finite differences in the DFT code (99 atoms): 573 s on 16 vCPUs (AMD EPYC)."]}